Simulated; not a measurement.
{"formula": "Cr3GeN", "space_group": "P-42_1m", "property": "magnetocrystalline anisotropy and orbital moments", "method": {"name": "r²SCAN with spin–orbit coupling, in the projected form, by second variation, summed by tetrahedra, without the spins' canting", "program": "dft", "known_error": "On 20 ferromagnetic metals in our tests, given their measured structures and orders, it had the measured easy direction for 16 and the anisotropy constant within a factor of two for 10, but another order can reverse its sign. r²SCAN has no unique form for spins that can tilt. On 60 random magnets with small cells, in the DFT code but with smearing, older PAW data and coarser k-meshes, the spin–orbit part in its multicollinear form, which we trust less, differed from the projected form's by a median of 21%, and had the other sign for 6."}, "notes": ["The anisotropy is for 0 K, and includes the dipolar energy. We haven't tested the orbital moments against measurements.", "The remaining notes are on the crystal's structure and ground state.", "A real form can lie above another if it is made at high pressure or temperature. DFT can also misrank two forms, as r²SCAN puts rutile above anatase, and hcp Co above bcc.", "r²SCAN can give a metal moments that are too large, or that the real one lacks, and can choose the wrong order.", "r²SCAN's large moments on Cr made several metals' volumes over 5% too large in our tests.", "r²SCAN puts the magnetic metals Cr, Fe and Co too low in energy beside many of their compounds, so this crystal's energy above the hull may be too high."], "caution": "The crystal's structure or ground state is in some doubt; see the notes after the results.", "structure": {"cell": {"a": 5.583, "c": 4.032}, "sites": [["Cr", "2a", 0, 0, 0], ["Cr", "4e", 0.2135, 0.7135, 0.4344], ["Ge", "2c", 0, 0.5, 0.9505], ["N", "2b", 0, 0, 0.5]], "relaxed_in": "r²SCAN", "starting_structure": "a measured one from the Crystallography Open Database"}, "values": {"anisotropy_constant_MJ_per_m3": 0.17, "anisotropy_energy_meV_per_magnetic_atom": 0.023, "easy_axis": "c", "direction_is_clear_of_the_k_point_error": true, "orbital_moments_μB": {"spins along c": {"Cr1": -0.007, "Cr2": -0.015}, "spins along a": {"Cr1": -0.012, "Cr2": -0.013}}}, "ground_state": {"method": "r²SCAN", "program": "dft", "energy_above_hull_meV_per_atom": 33, "magnetic_order": "antiferromagnetic"}, "notes_on_the_results": {"notes": ["In the calculated order, spins are opposed in all of the Cr1–Cr2 pairs at 2.65 Å and in all of the Cr2–Cr2 pairs at 2.87 Å. An element's sites are numbered as they come in the structure. The real crystal's pattern can be another.", "Spin–orbit coupling is added to the collinear state by second variation. In r²SCAN the spin moments within atomic spheres are Cr1 ±2.51, Cr2 ±2.40 μB.", "The easy axis is c. Spins at right angles to it, along a, cost 0.0226 meV per magnetic atom more, so K = 0.173 MJ/m³, to within about 0.005 from the k-points and how they are summed.", "In meV per magnetic atom, the energy along a less that along c is made of +0.0117 from spin–orbit coupling in second variation with smearing, −0.0010 from removing the smearing and +0.0118 from the dipolar fields between the atoms (without a sample's shape). Half the change in each element's spin–orbit energy is Cr +0.0136, Ge −0.0019, N +0.0000. That splits what two elements cause together equally between them, and would add up to the first part if second order were exact.", "Orbital moments are means over a site's atoms, projected on orthogonalised (Löwdin) atomic orbitals, in second variation, and positive where parallel to the atom's spin.", "The dipolar part is summed over the spin density of the run without spin–orbit coupling. It leaves out each atom's field on itself, taking an atom to be all the points that lie nearest to it. With touching spheres as the atoms, it would be +0.0108 meV per magnetic atom, in place of +0.0118.", "In its projected form, r²SCAN sees the spin density only along the direction that is being tested, so a tilt of the spins away from that direction has no exchange field. Symmetry lets the spins cant when they lie along some of these directions. The projected form leaves out the energy of that canting, which can exceed the whole anisotropy, and reverse its sign.", "The finest k-mesh has 1,960 points. The directions' energies are summed on it by tetrahedra, which have no smearing but converge more slowly with the k-mesh. The density, the spin and orbital moments and the elements' shares have a Gaussian smearing of 0.1 eV. The PAW data and the cutoff, of 561 eV, are the defaults of the DFT code.", "The remaining notes are on the crystal's structure and ground state.", "Its volume ends 8% larger than in the measured structure from which it began, which is beyond the usual error.", "Another structure of this formula, one built by analogy with a form of V₃GeN, in space group Cmcm, lies 17 meV per atom below the crystal."]}, "run_times": {"this_property": ["r²SCAN single point (20 atoms, 245 k-points, spin-polarised): 40 s on 8 vCPUs (Intel Xeon).", "NumPy and SciPy, dipolar sum over the spin density: 8 s on 8 vCPUs (Intel Xeon).", "r²SCAN single point with force-theorem magnetic anisotropy, continued from the converged state (20 atoms, 245 k-points, 1,960-point k-mesh for the non-self-consistent bands, spin-polarised): 10 min on 8 vCPUs (Intel Xeon).", "Together these used 89 vCPU-minutes."]}}